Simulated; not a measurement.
{"formula": "HfRhIrSn", "space_group": "I-4m2", "property": "relaxed structure and formation energy", "method": {"name": "r²SCAN", "program": "dft", "known_error": "On alloys and other crystals with few anions or none in our tests, it missed measured formation enthalpies by 0.05 eV per atom and volumes by 1.5% on average. Its competing phases and elements may have used any of our builds. Put on one zero, their energies agreed within 0.13 meV per atom in nine of ten, but about one magnetic run in fifty ended in another state."}, "notes": ["A learned potential took the relaxation's first steps, and DFT finished it. No distortion of lower symmetry was looked for, except any that an order of spins or orbitals brings, so the crystal may be unstable against one.", "The values with spin–orbit coupling rest on a further run, with no atom moved. All the others leave it out.", "The hull is built from a list of measured and predicted phases of these elements, in the same method. Most of those were relaxed by a learned potential and then loosely by DFT, which in a few left the potential's cell as it was.", "In our tests the cohesive energies of 22 transition metals missed by 0.4 eV per atom on average, and a compound carries its elements' errors in proportion.", "The states at the Fermi level are averaged over about 0.1 eV.", "The formation energy is relative to hcp Hf, fcc Rh, fcc Ir and grey Sn.", "Our list of phases has no other structure of this formula, so none was compared.", "r²SCAN puts grey tin, the reference for Sn, about 0.1 eV per atom too far below white tin, the metal (against the real difference in Mehl et al., arXiv:2010.07168). So a metal's formation energy can be about 0.1 eV too high for each Sn atom, as our fit to measured intermetallics also finds, with a wide scatter. That changes its energy above the hull only where elemental Sn is a competing phase."], "values": {"formation_energy_eV_per_atom": -0.775, "energy_above_hull_meV_per_atom": 52, "cohesive_energy_eV_per_atom": 6.32, "band_gap_eV": 0.0, "states_at_fermi_level_per_eV_per_atom": 0.16, "unenhanced_sommerfeld_coefficient_mJ_per_K2_per_mol_of_atoms": 0.37, "density_g_per_cm3": 14.65, "volume_Å3_per_atom": 16.78, "magnetic_order": "none", "formation_energy_with_spin_orbit_eV_per_atom": -0.77, "band_gap_with_spin_orbit_eV": 0.0, "states_at_fermi_level_with_spin_orbit_per_eV_per_atom": 0.15, "dimensions_of_bonding": 3, "is_polar": false, "nearest_neighbours_Å": {"Hf–Ir": 2.83, "Hf–Rh": 2.83, "Rh–Sn": 2.83}, "neighbours": {"Hf": "4 Rh at 2.83 Å, 4 Ir at 2.83 Å and 4 Sn at 2.99 Å [cuboctahedron]", "Rh": "4 Hf at 2.83 Å, 4 Sn at 2.83 Å and 4 Ir at 2.99 Å [cuboctahedron]", "Ir": "4 Hf at 2.83 Å, 4 Sn at 2.83 Å and 4 Rh at 2.99 Å [cuboctahedron]", "Sn": "4 Rh at 2.83 Å, 4 Ir at 2.83 Å and 4 Hf at 2.99 Å [cuboctahedron]"}, "lowest_mixture_of_other_formulas": [{"formula": "Hf3Ir4Sn3", "space_group": "P3m1", "share_of_atoms": 0.469, "formation_energy_eV_per_atom": -0.835, "structure_is_from": "our own calculations"}, {"formula": "Hf2Rh5Sn", "space_group": "Pbam", "share_of_atoms": 0.338, "formation_energy_eV_per_atom": -0.919, "structure_is_from": "Alexandria"}, {"formula": "Hf2Ir5Sn", "space_group": "Pbam", "share_of_atoms": 0.1, "formation_energy_eV_per_atom": -0.828, "structure_is_by_analogy": true}, {"formula": "Rh5Sn7", "space_group": "I4mm", "share_of_atoms": 0.094, "formation_energy_eV_per_atom": -0.453, "structure_is_by_analogy": true}], "energy_above_that_mixture_meV_per_atom": 52}, "structure": {"cell": {"a": 4.227, "c": 7.515}, "sites": [["Hf", "2a", 0, 0, 0], ["Rh", "2c", 0, 0.5, 0.25], ["Ir", "2d", 0, 0.5, 0.75], ["Sn", "2b", 0, 0, 0.5]], "relaxed_in": "r²SCAN", "before_relaxation": {"source": "a calculated one from the Alexandria database", "space_group": "I-4m2", "cell": {"a": 4.262, "c": 7.546}, "sites": [["Hf", "2a", 0, 0, 0], ["Rh", "2c", 0, 0.5, 0.25], ["Ir", "2d", 0, 0.5, 0.75], ["Sn", "2b", 0, 0, 0.5]]}}, "notes_on_the_results": {"notes": ["No lower state came from starting with parallel spins.", "It has no gap, as the valence and conduction bands overlap, by at least 0.41 eV.", "With spin–orbit coupling it has no gap, as the valence and conduction bands overlap by at least 0.43 eV. Without it there is none, as they overlap by at least 0.41 eV. The two overlaps come from different k-points, so a change in them needn't all be the coupling's."]}, "run_times": {"relaxation_and_ground_state": ["The learned potential PET-MAD, first guess at the structure, which DFT may not use (4 atoms): 12 s on 4 vCPUs (AMD EPYC).", "r²SCAN single point, 4 runs (4 atoms): from 10 s (128 k-points, spin-polarised) to 14 s (600 k-points, spin-polarised, light settings) on 4 vCPUs (AMD EPYC), summing to 47 s.", "r²SCAN relaxation (4 atoms, 600 k-points, 5 steps): 15 s on 4 vCPUs (AMD EPYC).", "r²SCAN relaxation (4 atoms, 3,456 k-points, 4 steps): 15 s on 16 vCPUs (AMD EPYC).", "r²SCAN single point with band energies, 3 runs (4 atoms, 9×9×9 k-mesh): from 7 s (bands at 11 k-points) to 20 s (bands at 301 k-points) on 4 vCPUs (AMD EPYC), summing to 35 s.", "r²SCAN single point with band energies (4 atoms, 9×9×9 k-mesh, bands at 917 k-points): 12 s on 16 vCPUs (AMD EPYC).", "r²SCAN single point with density of states (4 atoms, 2,025 k-points): 19 s on 4 vCPUs (AMD EPYC).", "r²SCAN+SOC single point with density of states (4 atoms, 2,025 k-points): 22 s on 16 vCPUs (AMD EPYC).", "r²SCAN+SOC single point with band energies (4 atoms, 2,025 k-points, bands at 11 k-points): 16 s on 16 vCPUs (AMD EPYC).", "Together these used 26 vCPU-minutes."]}}